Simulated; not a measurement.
{"formula": "MgAg", "space_group": "Pm-3m", "property": "the elastic constants, and the bulk, shear and Young's moduli, in a hybrid", "method": {"name": "small strains in a hybrid, starting from the crystal as relaxed in B3LYP", "program": "dft", "run_in": "B3LYP", "as_run": ["The DFT code strained the relaxed crystal in B3LYP. Its stresses are corrected for a coarse k-mesh by runs of r²SCAN. r²SCAN has next to no gap there, so that correction is rough. With unscreened exchange a metal's shear constants may be further off."], "in_general": "The crystal is strained slightly along each independent direction, in the hybrid that relaxed it and its own magnetic order. Each cell's atoms are relaxed on a coarse k-mesh, and r²SCAN's change of stress on a fine one corrects for that, except in a magnetic or correlated insulator, or where a strain nearly closes r²SCAN's gap. The moduli are Hill's means at 0 K. The DFT code relaxes the crystal and each strained cell's atoms, and gives the stresses. Our own scripts combine them and fit the constants."}, "caution": "Some of these results are doubtful; see the notes after them.", "values": {"bulk_modulus_in_GPa": 60, "shear_modulus_in_GPa": 31, "Young's_modulus_in_GPa": 78}, "structure": {"cell": {"a": 3.359}, "sites": [["Mg", "1a", 0, 0, 0], ["Ag", "1b", 0.5, 0.5, 0.5]], "relaxed_in": "B3LYP", "starting_structure": "a measured one from the Crystallography Open Database"}, "notes_on_the_results": {"notes": ["The DFT code strained the relaxed crystal in B3LYP. Its stresses are corrected for a coarse k-mesh by runs of r²SCAN. r²SCAN has next to no gap there, so that correction is rough. With unscreened exchange a metal's shear constants may be further off.", "Elastic constants in GPa (atoms relaxed under strains of about 2%): C₁₁ = 82.5, C₁₂ = 48.6, C₄₄ = 45.4.", "A polycrystal, by Hill's mean: bulk modulus 59.9 GPa, shear modulus 30.6 GPa, Young's modulus 78.4 GPa, Poisson's ratio 0.28.", "With 1,458 k-points on the coarse mesh in place of 1,024, the bulk and shear moduli are 59.7 and 29.7 GPa, and single strains' stiffnesses move by up to 5%.", "Held at the hybrid's lattice and not its own, and with its atoms relaxed, r²SCAN gives a bulk modulus of 55.9 GPa and a shear modulus of 27.6 GPa."], "on_the_method": {"caveats": ["With 1,458 k-points on the coarse mesh in place of 1,024, the bulk and shear moduli are 59.7 and 29.7 GPa, and single strains' stiffnesses move by up to 5%."]}}, "run_times": {"this_calculation": ["r²SCAN relaxation in a fixed cell for the elastic constants (2 atoms, 24×24×24 k-mesh, 1 step): 9 s on 4 vCPUs (AMD EPYC).", "r²SCAN relaxation in a fixed cell for the elastic constants, 2 runs (2 atoms, 24×24×24 k-mesh, 1 step): 9 to 21 s each on 16 vCPUs.", "B3LYP relaxation in a fixed cell for the elastic constants, 2 runs (2 atoms, 1,024 k-points, 1 step): 27 to 40 s each on 16 vCPUs.", "r²SCAN single point for the elastic constants, 6 runs (2 atoms): from 2 s (1,024 k-points) to 16 s (24×24×24 k-mesh) on 4 vCPUs (AMD EPYC), summing to 51 s.", "B3LYP single point for the elastic constants, 2 runs (2 atoms, 1,458 k-points): 34 to 46 s each on 16 vCPUs (AMD EPYC).", "Together these used 51 vCPU-minutes."]}}